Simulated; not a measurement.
{"formula": "CrVS4", "space_group": "C2", "property": "Bader charges", "method": {"name": "r²SCAN+rVV10, with Bader's analysis of the density", "program": "our DFT code", "known_error": "In our tests on over 100 crystals, our DFT code's and VASP's mean charges of an element differed by 0.01 e in the median, and by about 0.3 e at most, in perchlorates, where our DFT code's match a calculation with all the electrons."}, "notes": ["A Bader charge is not an oxidation state: in a salt it's usually smaller, and in an alloy it also counts how the atoms share the space.", "Our own script averages the atoms' charges, and gives any maximum of the density on a bond between two like atoms of a non-metal or metalloid to those atoms.", "The remaining notes are on the crystal's structure and ground state.", "r²SCAN+rVV10 can choose the wrong magnetic order, or give one to a crystal that really has none."], "caution": "The crystal's structure or ground state is in some doubt; see the notes after the results.", "values": {"mean_charges_e": {"Cr": 1.38, "V": 1.63, "S": -0.75}, "mean_basin_volumes_Å3": {"Cr": 9.0, "V": 8.6, "S": 23.4}}, "structure": {"cell": {"a": 11.877, "b": 3.343, "c": 5.675, "beta": 99.74}, "sites": [["Cr", "2a", 0, 0, 0], ["V", "2b", 0, 0.3909, 0.5], ["S", "4c", 0.1152, 0.4951, 0.8668], ["S", "4c", 0.1217, 0.9711, 0.3765]], "relaxed_in": "r²SCAN+rVV10", "starting_structure": "a calculated one from the Alexandria database"}, "ground_state": {"method": "r²SCAN+rVV10", "program": "our DFT code", "energy_above_hull_meV_per_atom": 70, "magnetic_order": "ferromagnetic", "kind_of_order_is_decided_in_this_method": false}, "notes_on_the_results": {"notes": ["The remaining notes are on the crystal's structure and ground state.", "The crystal's relaxation began in space group C2/m with 6 atoms in the primitive cell, and didn't keep that symmetry.", "The magnetic order is undecided, since an order that lay near or below parallel spins in rougher runs has no final run on this structure.", "Calculated moments can open a gap as narrow as this crystal's in one that is really a metal, as r²SCAN's do in TaSe₂, though a real gap may also be wider."]}, "run_times": {"this_property": ["Our DFT code, r²SCAN+rVV10 single point with Bader charges (12 atoms, 200 k-points, spin-polarised): 70 s on 16 vCPUs (AMD EPYC)."]}}